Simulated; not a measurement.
{"formula": "ZnCo2S4", "space_group": "Fd-3m", "property": "orbital make-up of the electronic states", "method": {"name": "r²SCAN, with Löwdin's projections of the states", "program": "our DFT code", "known_error": "In our tests on 61 crystals, our DFT code and VASP agreed within 0.05 eV on a centre and 1 point on a share nine times in ten, but another choice of orbitals often changes a share by 10 to 60% of itself, and typically moves a centre by 0.1 eV, or by 0.3 for an early metal's d and 0.7 for a metal's p."}, "notes": ["Our DFT code projects the states on free atoms' orbitals, made orthogonal by Löwdin's method, and our own script averages over energy, so counts and shares are approximate.", "A shell's centre is the mean energy of the middle 80% of its filled states, over all its element's atoms, and its marks are the means around their 10% and 90% points. Its count includes its share of the bonds, so a formally empty shell has one too.", "In our tests against measurement (in arXiv:1505.05245 and arXiv:2007.11150), r²SCAN put the d states of Zn and Cd 1.6 to 3.2 eV too high.", "Energies are from the valence-band top, and states are counted down to −12 eV, or −17 for Zn 3d and S 3p. A shell may have gaps between its marks, so its centre is a mean and needn't be a level. Weight in a distant band can pull a mark far out, and the centre too.", "The shares of the highest filled and the lowest empty state are means over any states that are degenerate with them. Those within 0.3 eV can differ, since a flatter band nearby can outweigh that state.", "The rest of the states lies in shells that aren't named, such as most elements' outer s, or in no orbital, as between the atoms. Most metals' empty p shells aren't projected on, so their neighbours' counts and shares take in part of that weight."], "structure": {"origin_choice": 2, "cell": {"a": 9.582}, "sites": [["Zn", "8a", 0.125, 0.125, 0.125], ["Co", "16d", 0.5, 0.5, 0.5], ["S", "32e", 0.2647, 0.2647, 0.2647]], "relaxed_in": "r²SCAN", "starting_structure": "a calculated one from the Materials Project"}, "values": {"filled_shells": {"Zn 3d": {"electrons_per_atom": 10.0, "centre_eV": -6.91, "lower_mark_eV": -7.2, "upper_mark_eV": -5.9}, "Co 3d": {"electrons_per_atom": 7.6, "centre_eV": -1.67, "lower_mark_eV": -4.1, "upper_mark_eV": -0.6}, "S 3p": {"electrons_per_atom": 4.7, "centre_eV": -3.59, "lower_mark_eV": -6.3, "upper_mark_eV": -0.8}}, "shares_within_0.3_eV_of_the_valence_band_top_percent": {"S 3p": 55, "Co 3d": 41, "Zn 3d": 1, "the rest": 2}, "shares_within_0.3_eV_of_the_conduction_band_bottom_percent": {"Co 3d": 58, "S 3p": 28, "the rest": 14}, "shares_of_the_highest_filled_state_percent": {"S 3p": 69, "Co 3d": 27, "Zn 3d": 1, "the rest": 3}, "shares_of_the_lowest_empty_state_percent": {"Co 3d": 60, "S 3p": 26, "the rest": 14}}, "ground_state": {"method": "r²SCAN", "program": "our DFT code", "energy_above_hull_meV_per_atom": 5, "magnetic_order": "none"}, "notes_on_the_results": {"notes": ["The remaining notes are on the crystal's structure and ground state.", "At its size, the gap in r²SCAN is typically 20 to 40% too narrow, by our tests, and can be under half the real one."]}, "run_times": {"this_property": ["Our DFT code, r²SCAN single point with density of states (14 atoms, 5×5×5 k-mesh, 10×10×10 k-mesh for the density of states): 10 s on 16 vCPUs (AMD EPYC)."]}}